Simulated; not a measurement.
{"formula": "Ti3FeC", "space_group": "Cmcm", "property": "relaxed structure and formation energy", "method": {"name": "r²SCAN", "program": "dft", "known_error": "On magnetic metals in our tests, it missed measured formation enthalpies by 0.08 eV per atom and volumes by 2% on average. Its competing phases and elements may have used any of our builds. Put on one zero, their energies agreed within 0.13 meV per atom in nine of ten, but about one magnetic run in fifty ended in another state."}, "notes": ["A learned potential took the relaxation's first steps, and DFT finished it. No distortion of lower symmetry was looked for, except any that an order of spins or orbitals brings, so the crystal may be unstable against one.", "The hull is built from a list of measured and predicted phases of these elements, in the same method. Most of those were relaxed by a learned potential and then loosely by DFT, which in a few left the potential's cell as it was.", "In our tests the cohesive energies of 22 transition metals missed by 0.4 eV per atom on average, and a compound carries its elements' errors in proportion.", "The states at the Fermi level are averaged over about 0.1 eV.", "A label such as Ti1 counts that element's sites, in the structure's order.", "Our list of phases has no other structure of this formula, so none was compared.", "r²SCAN puts the magnetic metals Cr, Fe and Co too low in energy beside many of their compounds, so one that has been made can seem unstable, most of all where that element is among its competing phases. In our tests, the formation energies of CoSb, Co₂P, Zr₂Co, HfCo₂, FeGe, FeSi and Cr₃Si lay about 0.1 to 0.2 eV per atom above measured ones, but those of Pt's alloys with Cr or Fe (CrPt₃, FePt, FePt₃ and Fe₃Pt) lay about as far below.", "A non-collinear magnetic order, of which none was calculated, may be lower.", "r²SCAN can give a metal moments that are too large, or that the real one lacks, and can choose the wrong order."], "caution": "Some of these results are doubtful; see the notes after them.", "structure": {"cell": {"a": 3.039, "b": 10.86, "c": 8.146}, "sites": [["Ti", "4c", 0, 0.0518, 0.25], ["Ti", "8f", 0, 0.3697, 0.0476], ["Fe", "4c", 0, 0.7415, 0.25], ["C", "4a", 0, 0, 0]], "relaxed_in": "r²SCAN", "before_relaxation": {"source": "a guess, made by putting other elements into a known structure and scaling its cell", "space_group": "Cmcm", "cell": {"a": 3.053, "b": 10.512, "c": 8.233}, "sites": [["Ti", "4c", 0, 0.0602, 0.25], ["Ti", "8f", 0, 0.3704, 0.0597], ["Fe", "4c", 0, 0.7493, 0.25], ["C", "4a", 0, 0, 0]]}}, "values": {"formation_energy_eV_per_atom": -0.401, "energy_above_hull_meV_per_atom": 142, "cohesive_energy_eV_per_atom": 5.67, "band_gap_eV": 0.0, "states_at_fermi_level_per_eV_per_atom": 0.62, "unenhanced_sommerfeld_coefficient_mJ_per_K2_per_mol_of_atoms": 1.46, "density_g_per_cm3": 5.22, "volume_Å3_per_atom": 13.44, "magnetic_order": "antiferromagnetic", "kind_of_order_is_decided_in_this_method": true, "net_moment_μB_per_formula_unit": 0.0, "dimensions_of_bonding": 3, "is_polar": false, "nearest_neighbours_Å": {"Ti–C": 2.11, "Ti–Fe": 2.56}, "neighbours": {"Ti1": "2 C at 2.11 Å (149° apart), 2 Fe at 2.56 Å and 10 Ti (8 at 2.99 and 2 at 3.04 Å)", "Ti2": "2 C at 2.11 Å (92° apart), 3 Fe (2 at 2.64 and 1 at 2.71 Å) and 10 Ti at 2.93 to 3.30 Å", "Fe": "8 Ti (2 at 2.56, 4 at 2.64 and 2 at 2.71 Å) and 2 Fe at 3.04 Å", "C": "6 Ti at 2.11 Å [CTi₆ octahedron]"}, "lowest_mixture_of_other_formulas": [{"formula": "Ti3C2", "space_group": "Fddd", "share_of_atoms": 0.5, "formation_energy_eV_per_atom": -0.903, "structure_is_from": "Alexandria"}, {"formula": "TiFe", "space_group": "Pm-3m", "share_of_atoms": 0.4, "formation_energy_eV_per_atom": -0.228, "structure_is_from": "the Materials Project"}, {"formula": "Ti", "share_of_atoms": 0.1}], "energy_above_that_mixture_meV_per_atom": 142}, "notes_on_the_results": {"notes": ["The formation energy is relative to ω-Ti (lower in r²SCAN than its usual form), ferromagnetic bcc Fe and graphite.", "In its magnetic order, a distortion strains the crystal by up to 0.5% and shifts atoms by up to 0.03 Å, which is averaged out in the structure that is given."]}, "run_times": {"relaxation_and_ground_state": ["The learned potential PET-OMat, first guess at the structure, which DFT may not use (10 atoms): 11 s on 4 vCPUs (AMD EPYC).", "r²SCAN single point, 4 runs (10 atoms): from 14 s (80 k-points, spin-polarised) to 38 s (288 k-points, spin-polarised, light settings) on 4 vCPUs (AMD EPYC), summing to 94 s.", "r²SCAN single point, 32 runs (spin-polarised): from 12 s (10 atoms, 432 k-points, light settings) to 90 s (40 atoms, 120 k-points, light settings) on 16 vCPUs (AMD EPYC), summing to 14 min.", "r²SCAN relaxation, 8 runs (spin-polarised): from 25 s (10 atoms, 288 k-points, 7 steps) to 50 s (20 atoms, 144 k-points, 7 steps) on 16 vCPUs (AMD EPYC), summing to 4.7 min.", "r²SCAN single point (10 atoms, 288 k-points, spin-polarised, light settings): 64 s on 4 vCPUs (AMD EPYC).", "r²SCAN single point with band energies (20 atoms, 320 k-points, bands at 260 k-points, spin-polarised): 88 s on 16 vCPUs (AMD EPYC).", "Together these used 5.7 vCPU-hours."]}}